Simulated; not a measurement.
{"formula": "La4Zn2In", "space_group": "R-3m", "property": "Bader charges", "method": {"name": "r²SCAN, with Bader's analysis of the density", "program": "our DFT code", "known_error": "In our tests on over 100 crystals, our DFT code's and VASP's mean charges of an element differed by 0.01 e in the median, and by about 0.3 e at most, in perchlorates, where our DFT code's match a calculation with all the electrons."}, "notes": ["Sites are numbered by element in the order of the structure's list, and are given only where an element's atoms differ by 0.05 e or more.", "A Bader charge is not an oxidation state: in a salt it's usually smaller, and in an alloy it also counts how the atoms share the space.", "Our own script averages the atoms' charges, and gives any maximum of the density on a bond between two like atoms of a non-metal or metalloid to those atoms.", "Electrons between the atoms, as in an electride, count as an atom's unless the density has a maximum there."], "caution": "The crystal's structure or ground state is in some doubt; see the notes after the results.", "values": {"mean_charges_e": {"La": 0.93, "Zn": -1.33, "In": -1.07}, "charges_of_unlike_sites_e": {"La1": 0.76, "La2": 1.1}, "mean_basin_volumes_Å3": {"La": 29.2, "Zn": 29.7, "In": 32.4}}, "structure": {"cell": {"a": 5.307, "c": 25.651}, "sites": [["La", "6c", 0, 0, 0.1336], ["La", "6c", 0, 0, 0.3857], ["Zn", "6c", 0, 0, 0.2562], ["In", "3a", 0, 0, 0]], "relaxed_in": "r²SCAN", "starting_structure": "a calculated one from the Alexandria database"}, "ground_state": {"method": "r²SCAN", "program": "our DFT code", "energy_above_hull_meV_per_atom": 95, "magnetic_order": "antiferromagnetic", "kind_of_order_is_decided_in_this_method": false}, "notes_on_the_results": {"notes": ["The remaining notes are on the crystal's structure and ground state.", "The magnetic order is undecided, since the lowest states are too close to rank with confidence. DFT often gives a metal weak moments that the real one lacks, so this one's may not be real."]}, "run_times": {"this_property": ["Our DFT code, r²SCAN single point with Bader charges, 2 runs (14 atoms, 256 k-points, spin-polarised): 50 to 54 s each on 16 vCPUs (AMD EPYC)."]}}